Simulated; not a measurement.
{"formula": "Ba4Sn3O10", "space_group": "I4/mmm", "property": "infrared spectrum", "method": {"name": "r²SCAN, from the harmonic vibrations at Γ and the Born charges", "program": "dft", "known_error": "In our tests of r²SCAN on 200 measured infrared and Raman lines of 41 crystals, half of the frequencies were within 1.6% and nine in ten within 7%, soft ones worst, but no intensity was compared with a measurement."}, "notes": ["By symmetry, the optical modes are 6A1g + B1g + 7Eg, seen in Raman spectra alone; 7A2u + 9Eu, seen in infrared spectra alone; and 2B2u, seen in neither.", "The lines are at their harmonic, transverse frequencies. Stability away from Γ wasn't calculated. Intensities are areas, averaged over directions and for a mole of the formula as it's written. A relative one has the largest as 100, and is null where symmetry forbids the line. Brackets give the direction of the field that is absorbed. Only the main shares of the kinetic energy are given. A line with no motion named may still stretch bonds.", "The values leave out spin–orbit coupling.", "The remaining notes are on the crystal's structure and ground state.", "The gap of an oxide of Zn, Cd, In or tetravalent Sn in r²SCAN is often half the real one."], "values": {"infrared_active_lines": 16, "strongest_line_cm-1": 250, "its_intensity_km_per_mol": 3302, "total_intensity_km_per_mol": 13095, "highest_polar_longitudinal_frequency_cm-1": 699, "lines": [{"frequency_cm-1": 59, "symmetry": "Eg", "relative_intensity": null, "raman_active": true, "kinetic_energy": "Ba 59%, Sn 30%"}, {"frequency_cm-1": 73, "symmetry": "Eu (⊥ c)", "relative_intensity": 0, "raman_active": false, "kinetic_energy": "Ba 81%"}, {"frequency_cm-1": 93, "symmetry": "Eg", "relative_intensity": null, "raman_active": true, "kinetic_energy": "Ba 100%"}, {"frequency_cm-1": 108, "symmetry": "A1g", "relative_intensity": null, "raman_active": true, "kinetic_energy": "Ba 73%, Sn 17%"}, {"frequency_cm-1": 120, "symmetry": "A2u (∥ c)", "relative_intensity": 0, "raman_active": false, "kinetic_energy": "Ba 87%"}, {"frequency_cm-1": 129, "symmetry": "Eu (⊥ c)", "relative_intensity": 27, "raman_active": false, "kinetic_energy": "Ba 41%, Sn 39%, O 20%"}, {"frequency_cm-1": 129, "symmetry": "Eg", "relative_intensity": null, "raman_active": true, "kinetic_energy": "Ba 41%, Sn 39%, O 20%"}, {"frequency_cm-1": 131, "symmetry": "Eu (⊥ c)", "relative_intensity": 2, "raman_active": false, "kinetic_energy": "Sn 58%, Ba 25%, O 17%"}, {"frequency_cm-1": 140, "symmetry": "A2u (∥ c)", "relative_intensity": 13, "raman_active": false, "kinetic_energy": "Ba 49%, Sn 35%, O 16%"}, {"frequency_cm-1": 149, "symmetry": "A1g", "relative_intensity": null, "raman_active": true, "kinetic_energy": "Ba 99%"}, {"frequency_cm-1": 172, "symmetry": "A1g", "relative_intensity": null, "raman_active": true, "kinetic_energy": "Sn 66%, Ba 25%"}, {"frequency_cm-1": 209, "symmetry": "A2u (∥ c)", "relative_intensity": 3, "raman_active": false, "kinetic_energy": "Sn 73%, O 16%"}, {"frequency_cm-1": 221, "symmetry": "Eu (⊥ c)", "relative_intensity": 19, "raman_active": false, "kinetic_energy": "O 93%"}, {"frequency_cm-1": 232, "symmetry": "Eg", "relative_intensity": null, "raman_active": true, "kinetic_energy": "O 91%"}, {"frequency_cm-1": 239, "symmetry": "Eu (⊥ c)", "relative_intensity": 1, "raman_active": false, "kinetic_energy": "O 100%"}, {"frequency_cm-1": 243, "symmetry": "B2u", "relative_intensity": null, "raman_active": false, "kinetic_energy": "O 100%"}, {"frequency_cm-1": 249, "symmetry": "Eg", "relative_intensity": null, "raman_active": true, "kinetic_energy": "O 100%"}, {"frequency_cm-1": 250, "symmetry": "Eu (⊥ c)", "relative_intensity": 100, "raman_active": false, "kinetic_energy": "O 77%, Sn 23%"}, {"frequency_cm-1": 258, "symmetry": "Eg", "relative_intensity": null, "raman_active": true, "kinetic_energy": "O 83%, Sn 17%"}, {"frequency_cm-1": 258, "symmetry": "B1g", "relative_intensity": null, "raman_active": true, "kinetic_energy": "O 100%"}, {"frequency_cm-1": 261, "symmetry": "Eu (⊥ c)", "relative_intensity": 27, "raman_active": false, "kinetic_energy": "O 84%, Sn 15%"}, {"frequency_cm-1": 267, "symmetry": "B2u", "relative_intensity": null, "raman_active": false, "kinetic_energy": "O 100%"}, {"frequency_cm-1": 293, "symmetry": "A2u (∥ c)", "relative_intensity": 62, "raman_active": false, "kinetic_energy": "O 72%, Sn 27%"}, {"frequency_cm-1": 406, "symmetry": "A1g", "relative_intensity": null, "raman_active": true, "kinetic_energy": "O 92%"}, {"frequency_cm-1": 414, "symmetry": "A2u (∥ c)", "relative_intensity": 0, "raman_active": false, "kinetic_energy": "O 85%"}, {"frequency_cm-1": 540, "symmetry": "A2u (∥ c)", "relative_intensity": 36, "raman_active": false, "kinetic_energy": "O 94%", "motion": "stretches Sn–O"}, {"frequency_cm-1": 548, "symmetry": "A1g", "relative_intensity": null, "raman_active": true, "kinetic_energy": "O 92%", "motion": "stretches Sn–O"}, {"frequency_cm-1": 606, "symmetry": "Eu (⊥ c)", "relative_intensity": 47, "raman_active": false, "kinetic_energy": "O 95%", "motion": "stretches Sn–O"}, {"frequency_cm-1": 612, "symmetry": "Eg", "relative_intensity": null, "raman_active": true, "kinetic_energy": "O 95%", "motion": "stretches Sn–O"}, {"frequency_cm-1": 612, "symmetry": "Eu (⊥ c)", "relative_intensity": 44, "raman_active": false, "kinetic_energy": "O 95%", "motion": "stretches Sn–O"}, {"frequency_cm-1": 660, "symmetry": "A2u (∥ c)", "relative_intensity": 14, "raman_active": false, "kinetic_energy": "O 95%", "motion": "stretches Sn–O"}, {"frequency_cm-1": 686, "symmetry": "A1g", "relative_intensity": null, "raman_active": true, "kinetic_energy": "O 96%", "motion": "stretches Sn–O"}]}, "structure": {"cell": {"a": 4.143, "c": 29.83}, "sites": [["Ba", "4e", 0, 0, 0.2969], ["Ba", "4e", 0, 0, 0.4313], ["Sn", "2a", 0, 0, 0], ["Sn", "4e", 0, 0, 0.1388], ["O", "4c", 0, 0.5, 0], ["O", "4e", 0, 0, 0.0692], ["O", "4e", 0, 0, 0.2078], ["O", "8g", 0, 0.5, 0.1379]], "relaxed_in": "r²SCAN", "starting_structure": "a calculated one from the Alexandria database"}, "ground_state": {"method": "r²SCAN", "program": "dft", "energy_above_hull_meV_per_atom": 0, "magnetic_order": "none"}, "notes_on_the_results": {"notes": ["The Born charges, as means over directions and each element's atoms, are 2.72 for Ba, 4.33 for Sn and −2.39 for O."]}, "run_times": {"this_property": ["r²SCAN DFPT Γ-point phonons, permittivity and Born charges with their ground state (17 atoms, 81 k-points, 200-point k-mesh for the field's response in a reduced basis): 13 min on 16 vCPUs (AMD EPYC)."]}}